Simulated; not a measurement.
{"formula": "HfNi3Zn9", "space_group": "C2/m", "property": "electric field gradients and quadrupole couplings", "method": {"name": "r²SCAN", "program": "our DFT code", "known_error": "In our tests on 74 crystals, 83 quadrupole couplings of various elements lay typically 10% from the measured ones, and within 25% four times in five, though small ones can be far off."}, "notes": ["The gradients are for atoms at rest. Vzz is the tensor's principal value of largest size. A coupling is the size of eQVzz/h, for the isotope's tabulated quadrupole moment Q (Stone, IAEA, INDC(NDS)-0833, 2021). A site's number counts its element's sites in the structure's order.", "Spin–orbit coupling is left out, which can move the gradients at and beside Hf. In our tests it moved some heavy elements' by next to nothing, and Bi's in Bi₂Se₃ by over half."], "caution": "Some of these results are doubtful; see the notes after them.", "structure": {"cell": {"a": 4.911, "b": 11.899, "c": 6.449, "beta": 111.65}, "sites": [["Hf", "2a", 0, 0, 0], ["Ni", "2c", 0, 0, 0.5], ["Ni", "4e", 0.25, 0.25, 0], ["Zn", "2d", 0, 0.5, 0.5], ["Zn", "8j", 0.1083, 0.3911, 0.2113], ["Zn", "8j", 0.1541, 0.1746, 0.3364]], "relaxed_in": "r²SCAN", "starting_structure": "a calculated one from the Alexandria database"}, "values": {"sites": {"Hf": {"Vzz_1e21_V_per_m2": 10.3, "asymmetry": 0.79, "isotope": "177Hf", "quadrupole_coupling_size_MHz": 840, "highest_NQR_line_MHz": 168}, "Ni1": {"Vzz_1e21_V_per_m2": -0.7, "asymmetry": 0.19, "isotope": "61Ni", "quadrupole_coupling_size_MHz": 2.76, "highest_NQR_line_MHz": 1.39}, "Ni2": {"Vzz_1e21_V_per_m2": -1.2, "asymmetry": 0.9, "isotope": "61Ni", "quadrupole_coupling_size_MHz": 4.71, "highest_NQR_line_MHz": 2.65}, "Zn1": {"Vzz_1e21_V_per_m2": -5.35, "asymmetry": 0.8, "Vzz_axis": "along a (towards a neighbouring Ni)", "isotope": "67Zn", "quadrupole_coupling_size_MHz": 15.8, "highest_NQR_line_MHz": 4.31}, "Zn2": {"Vzz_1e21_V_per_m2": -4.83, "asymmetry": 0.95, "Vzz_axis": "at 44° to its shortest bond (to Ni)", "isotope": "67Zn", "quadrupole_coupling_size_MHz": 14.3, "highest_NQR_line_MHz": 3.8}, "Zn3": {"Vzz_1e21_V_per_m2": -3.87, "asymmetry": 0.55, "Vzz_axis": "at 42° to its shortest bond (to Ni)", "isotope": "67Zn", "quadrupole_coupling_size_MHz": 11.4, "highest_NQR_line_MHz": 3.25}}}, "ground_state": {"method": "r²SCAN", "program": "our DFT code", "energy_above_hull_meV_per_atom": 20, "magnetic_order": "none"}, "notes_on_the_results": {"notes": ["The gradient at Ni1 and Ni2 is less sure than the known error says. In our repeats of gradients over 0.3 × 10²¹ V/m² that passed our other checks, our DFT code's and VASP's sizes differed by over a quarter at 17 of 48 sites of Ni and 12 of 44 of Ir, against 4% of all others.", "At Hf, Ni1 and Ni2, a coarser mesh of k-points may change the gradient by up to a quarter, or by 0.04 × 10²¹ V/m² where it is small.", "Where the asymmetry is near 1, Vzz's sign and axis say little."]}, "run_times": {"this_property": ["Our DFT code, r²SCAN single point with electric field gradients, 2 runs (13 atoms): 29 s (600 k-points) and 46 s (1,120 k-points) on 16 vCPUs (AMD EPYC)."]}}